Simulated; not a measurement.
{"formula": "Sr2PdSn3", "space_group": "Cm", "property": "plasma frequency and Fermi velocity", "method": {"name": "r²SCAN", "program": "The DFT code and BoltzTraP2 26.3.1", "known_error": "In our tests on 28 metals, its plasma frequencies missed the measured ones by 13% in the median and were mostly too high, most of all in the magnets Fe and FeSn, at 1.7 and 2.6 times the measured."}, "notes": ["BoltzTraP2 interpolated the bands from 2684 irreducible k-points. The sums over the Fermi surface are at 300 K, without spin–orbit coupling. The plasma frequency is Drude's, unscreened. All electrons are taken to have one mean free path λ, which isn't calculated. Correlations that make electrons heavier are left out."], "values": {"plasma_frequency_eV": 2.65, "rms_fermi_velocity_1e5_m_per_s": 5.3, "resistivity_times_mean_free_path_1e-16_ohm_m2": 38.9, "lowest_plasma_frequency_eV": 2.14, "highest_plasma_frequency_eV": 3.11, "resistivity_times_mean_free_path_along_best_axis_1e-16_ohm_m2": 28.5, "resistivity_times_mean_free_path_along_worst_axis_1e-16_ohm_m2": 60.7}, "structure": {"cell": {"a": 11.389, "b": 5.006, "c": 8.062, "beta": 133.72}, "sites": [["Sr", "2a", 0, 0, 0], ["Sr", "2a", 0.1056, 0, 0.6013], ["Pd", "2a", 0.3728, 0, 0.554], ["Sn", "2a", 0.3855, 0, 0.2163], ["Sn", "2a", 0.6814, 0, 0.9692], ["Sn", "2a", 0.7243, 0, 0.4016]], "relaxed_in": "r²SCAN", "starting_structure": "a calculated one from the Alexandria database"}, "ground_state": {"method": "r²SCAN", "program": "dft", "energy_above_hull_meV_per_atom": 63, "magnetic_order": "none"}, "notes_on_the_results": {"notes": ["The plasma frequency is 3.11 eV along b, 2.60 at 12° from the normal to the ab plane and 2.14 at 12° from a, with a root mean square of 2.65. On their own k-mesh, these sums have 0.26 states per eV and atom at the Fermi level.", "The resistivity times λ is 28.5 × 10⁻¹⁶ Ω m² along b, 39.1 at 5° from the normal to the ab plane and 60.7 at 5° from a, with a harmonic mean of 38.9."]}, "run_times": {"this_property": ["r²SCAN single point with band energies, 7 runs (6 atoms, 288 k-points): from 16 s (bands at 140 k-points) to 62 s (bands at 2,684 k-points) on 16 vCPUs (AMD EPYC), summing to 3.1 min.", "BoltzTraP2, band interpolation and Boltzmann transport, 4 runs (6 atoms, 4 bands): from 4 s (140 irreducible k-points) to 46 s (2,684 irreducible k-points) on 4 vCPUs (AMD EPYC), summing to 61 s.", "Together these used 54 vCPU-minutes."]}}